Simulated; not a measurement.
{"formula": "Na2In2SnSe6", "space_group": "C2/m", "property": "band gap", "method": {"name": "HSE06, without phonons or spin–orbit coupling, but for the values that name the coupling", "program": "dft", "known_error": "In our tests on 150 semiconductors to which it gave 1 to 4 eV, HSE06 missed the measured gap by 0.3 eV on average, and was up to about 1 eV too narrow in ionic ones."}, "notes": ["HSE06's band edges were sought on its k-mesh, at points where the ground state's bands lie at or near their edges, and where its own levels pointed to a narrower gap. So a place that symmetry doesn't fix is usually taken from those bands, and is only rough.", "The change that spin–orbit coupling makes to the gap is from HSE06 made self-consistent with it.", "Coordinates of k are in the reciprocal axes of the conventional cell."], "values": {"band_gap_eV": 1.56, "gap_type": "indirect", "valence_top_at": "near k = (0.29, 0, 0.33)", "conduction_bottom_at": "zone-boundary point k = (0.5, 0.5, −0.5)", "least_direct_gap_eV": 1.7, "least_direct_gap_at": "zone-boundary point k = (0, 1, 0)", "band_gap_with_spin_orbit_eV": 1.53, "least_direct_gap_with_spin_orbit_eV": 1.69}, "structure": {"cell": {"a": 6.79, "b": 11.769, "c": 7.368, "beta": 108.03}, "sites": [["Na", "4g", 0, 0.1663, 0], ["In", "4h", 0, 0.3292, 0.5], ["Sn", "2c", 0, 0, 0.5], ["Se", "4i", 0.2532, 0, 0.2835], ["Se", "8j", 0.2391, 0.1639, 0.7238]], "relaxed_in": "r²SCAN+rVV10", "starting_structure": "a calculated one from the Alexandria database"}, "ground_state": {"method": "r²SCAN+rVV10", "program": "dft", "energy_above_hull_meV_per_atom": 9, "band_gap_eV": 1.16, "band_gap_with_spin_orbit_eV": 1.15, "magnetic_order": "none"}, "run_times": {"this_property": ["HSE06 single point with band energies, 2 runs (11 atoms): 15 s (18 k-points, bands at 3 k-points) and 66 s (4×4×4 k-mesh, bands at 2 k-points) on 16 vCPUs (Intel Xeon).", "HSE06+SOC single point with band energies (11 atoms, 18 k-points, bands at 3 k-points): 82 s on 32 vCPUs (Intel Xeon).", "Together these used 65 vCPU-minutes."]}}